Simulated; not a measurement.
{"formula": "Co4Rh3", "space_group": "I4/mmm", "property": "relaxed structure and formation energy", "method": {"name": "r²SCAN", "program": "dft", "known_error": "On magnetic metals in our tests, it missed measured formation enthalpies by 0.08 eV per atom and volumes by 2% on average. Its competing phases and elements may have used any of our builds. Put on one zero, their energies agreed within 0.13 meV per atom in nine of ten, but about one magnetic run in fifty ended in another state."}, "notes": ["A learned potential took the relaxation's first steps, and DFT finished it. No distortion of lower symmetry was looked for, except any that an order of spins or orbitals brings, so the crystal may be unstable against one.", "The hull is built from a list of measured and predicted phases of these elements, in the same method. Most of those were relaxed by a learned potential and then loosely by DFT, which in a few left the potential's cell as it was.", "In our tests the cohesive energies of 22 transition metals missed by 0.4 eV per atom on average, and a compound carries its elements' errors in proportion.", "The states at the Fermi level are averaged over about 0.1 eV.", "A label such as Co1 counts that element's sites, in the structure's order.", "The formation energy is relative to ferromagnetic fcc Co (lower in r²SCAN than its usual form) and fcc Rh.", "Our list of phases has no other structure of this formula, so none was compared.", "r²SCAN puts the magnetic metals Cr, Fe and Co too low in energy beside many of their compounds, so one that has been made can seem unstable, most of all where that element is among its competing phases. In our tests, the formation energies of CoSb, Co₂P, Zr₂Co, HfCo₂, FeGe, FeSi and Cr₃Si lay about 0.1 to 0.2 eV per atom above measured ones, but those of Pt's alloys with Cr or Fe (CrPt₃, FePt, FePt₃ and Fe₃Pt) lay about as far below.", "The calculation leaves out spin–orbit coupling, which is strong on Rh, and can change or remove the moments, and with them the order and any gap.", "r²SCAN can give a metal moments that are too large, or that the real one lacks, and can choose the wrong order."], "structure": {"cell": {"a": 2.632, "c": 24.945}, "sites": [["Co", "4e", 0, 0, 0.1378], ["Co", "4e", 0, 0, 0.4273], ["Rh", "2a", 0, 0, 0], ["Rh", "4e", 0, 0, 0.2905]], "relaxed_in": "r²SCAN", "before_relaxation": {"source": "a calculated one from the Alexandria database", "space_group": "I4/mmm", "cell": {"a": 2.652, "c": 24.89}, "sites": [["Co", "4e", 0, 0, 0.1374], ["Co", "4e", 0, 0, 0.4266], ["Rh", "2a", 0, 0, 0], ["Rh", "4e", 0, 0, 0.2894]]}}, "values": {"formation_energy_eV_per_atom": 0.039, "energy_above_hull_meV_per_atom": 66, "cohesive_energy_eV_per_atom": 4.99, "band_gap_eV": 0.0, "states_at_fermi_level_per_eV_per_atom": 0.92, "unenhanced_sommerfeld_coefficient_mJ_per_K2_per_mol_of_atoms": 2.17, "density_g_per_cm3": 10.46, "volume_Å3_per_atom": 12.34, "magnetic_order": "ferromagnetic", "kind_of_order_is_decided_in_this_method": true, "net_moment_μB_per_formula_unit": 10.4, "dimensions_of_bonding": 3, "is_polar": false, "nearest_neighbours_Å": {"Co–Co": 2.47, "Co–Rh": 2.58}, "neighbours": {"Co1": "8 Co (4 at 2.47 and 4 at 2.63 Å) and 4 Rh at 2.58 Å [cuboctahedron]", "Co2": "8 Co (4 at 2.47 and 4 at 2.63 Å) and 4 Rh at 2.60 Å [cuboctahedron]", "Rh1": "8 Co at 2.60 Å and 4 Rh at 2.63 Å [cuboctahedron]", "Rh2": "4 Co at 2.58 Å and 8 Rh (4 at 2.63 and 4 at 2.75 Å) [cuboctahedron]"}, "lowest_mixture_of_other_formulas": [{"formula": "Co7Rh6", "space_group": "R-3m", "share_of_atoms": 0.929, "formation_energy_eV_per_atom": -0.029, "structure_is_from": "our own calculations"}, {"formula": "Co", "share_of_atoms": 0.071}], "energy_above_that_mixture_meV_per_atom": 66}, "run_times": {"relaxation_and_ground_state": ["The learned potential PET-OMat, first guess at the structure, which DFT may not use (7 atoms): 7 s on 4 vCPUs (Intel Xeon).", "r²SCAN single point, 23 runs: from 8 s (7 atoms, 512 k-points, spin-polarised, light settings) to 52 s (14 atoms, 242 k-points, spin-polarised, light settings) on 4 vCPUs, summing to 11 min.", "r²SCAN single point, 19 runs (spin-polarised): from 12 s (14 atoms, 256 k-points, light settings) to 77 s (28 atoms, 128 k-points, light settings) on 16 vCPUs, summing to 7.7 min.", "r²SCAN relaxation, 5 runs (spin-polarised): from 15 s (7 atoms, 400 k-points, 7 steps) to 42 s (14 atoms, 512 k-points, 5 steps) on 16 vCPUs, summing to 2.5 min.", "r²SCAN single point with band energies (7 atoms, 1,024 k-points, bands at 245 k-points, spin-polarised): 27 s on 16 vCPUs (Intel Xeon).", "Together these used 3.6 vCPU-hours."]}}